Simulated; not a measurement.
{"material": "amorphous Hf₂Ta₂O₉ on monolayer MoS₂", "family": "amorphous insulators on monolayer channels", "design": {"channel": "MoS2", "host": "Ta", "guest": "Hf", "share": 0.5, "nitrogen": 0}, "what": "one periodic stack of amorphous Hf₂Ta₂O₉ and monolayer MoS₂, with two interfaces", "formula": "Hf16Mo12Ta16H8O76S24", "method": "A stack is periodic, with one perfect trigonal prismatic sheet of 12 formula units between the two faces of a film of the insulator. The film was melted and quenched alone by the learned potential PET-MAD, with every mass set to 25 u, and four hydrogens on each face, which extra anions balance (two H₂O in an oxide). Restraints kept it within 21 Å, the anions apart, and each hydrogen on an anion near its face. That potential, with D3's dispersion, laid the sheet on the film and set the stack's height. Then r²SCAN+rVV10 relaxed its atoms for up to about eight steps at Γ, and r²SCAN at one other k-point lined up the sheet and the film's middle by the potentials at their atoms. The insulator's edges are medians over 6 cells of the glass alone, which PET-MAD quenched and r²SCAN relaxed. They are from PBE0 with 1/ε∞ of exact exchange, in one snapshot of PET-MAD's zero-point and 300 K vibrations. The sheet is cut from the 2H crystal, as r²SCAN+rVV10 relaxes that. Its edges are the free sheet's in HSE06, each moved as spin–orbit coupling moves r²SCAN's. The code is our DFT code, but for the crystal, the spin–orbit shifts and the glass's ε∞, which are VASP's.", "check_against_measurements": {"summary": "This method failed its check, against 20 barriers for holes by photoemission on MoS₂ and WS₂ of one or more layers. A change of insulator was 1.31 eV off (root mean square), where 0.5 was allowed and predicting no change gives 1.28. The values were 1.0 eV off, and the worst, one each of TiO₂ and ZnO, 2.5 eV. Three changes of channel on silica were 0.95 eV off, against 0.57. Six conduction edges by internal photoemission were from 0.4 eV too low to 1.4 eV too high. These figures are from before hydrogen was tethered to the anions in the melt. The channel's gap, which the barrier for electrons subtracts, is unchecked, as are the density, the permittivity and the bonds.", "properties": {}}, "caveats": ["The barriers rest on the dipoles of the film's faces, which the potential and the assumed amount of hydrogen set, and the standard errors leave that out. The potential feels no long-range field, and nothing keeps a film unpolarised. So a stack's barriers are for the film's middle, between faces whose own can differ by 2 eV. An insulator that is grown on a sheet may meet it quite differently, and its screening of the sheet's gap isn't included.", "A stack has a gap if r²SCAN gives it over 0.3 eV at its one k-point. The others are averaged in, and the mean is unsound if they are the majority.", "By our own rule, a cell is partly crystallised if its cations' strongest Bragg peak is over half a perfect crystal's. Glassy ones have 0.15 to 0.4 of it, and some lie between.", "The hybrid's gaps of these glasses can miss those of real films by about 2 eV either way. Silica's is 9.9 eV against a measured 8.9 (Afanas'ev and Stesmans, 2000).", "The quick quench leaves defects in some films, such as molecules of water, or silicon with under four anions."], "against_photoemission": "This very pair wasn't compared. In the check's Hf₀.₆₄Al₀.₃₆O₁.₈₂ on multilayer MoS₂, the barrier for holes is 0.34 eV below one group's measured value. In the check's HfO₂ on multilayer MoS₂, the barrier for holes is 0.19 eV above the median of 2 series of measurements (whose values span 0.2 eV). This design may miss by another amount.", "this_stack": {"electron_barrier_ev": 1.777, "hole_barrier_ev": 2.012, "r2scan_gap_at_one_k_point_ev": 2.137}, "mean_of_all_stacks": {"electron_barrier_ev": 1.535, "hole_barrier_ev": 2.255, "percent_with_a_gap": 100.0}, "partly_crystallised": false, "strongest_bragg_peak_of_the_cations": 0.408, "closest_pair_across_without_hydrogen": {"atoms": "S–O", "angstrom": 3.06}, "hydrogens_on_no_anion": 0, "oxygens_with_two_or_more_hydrogens": 2, "quench_ps": 13.8, "structure_from_learned_potential": {"lattice_angstrom": [[11.0, 0.0, 0.0], [-5.5, 9.526, 0.0], [0.0, 0.0, 24.636]], "sites_fractional": [["Mo", 0.1602, 0.6758, 0.0678], ["S", 0.8285, 0.3436, 0.0048], ["S", 0.8271, 0.343, 0.1308], ["Mo", 0.3275, 0.0091, 0.0671], ["S", 0.994, 0.6759, 0.0045], ["S", 0.9934, 0.6764, 0.1308], ["Mo", 0.1605, 0.176, 0.0667], ["S", 0.8278, 0.8429, 0.0042], ["S", 0.8274, 0.8429, 0.1304], ["Mo", 0.3279, 0.5114, 0.0669], ["S", 0.9937, 0.1767, 0.0042], ["S", 0.9945, 0.1758, 0.1304], ["Mo", 0.4946, 0.8425, 0.0675], ["S", 0.1582, 0.5086, 0.0051], ["S", 0.1612, 0.5098, 0.1309], ["Mo", 0.4957, 0.3434, 0.0665], ["S", 0.1603, 0.0088, 0.0039], ["S", 0.1609, 0.0099, 0.1301], ["Mo", 0.6613, 0.6766, 0.0673], ["S", 0.328, 0.3442, 0.0038], ["S", 0.3293, 0.345, 0.1286], ["Mo", 0.8278, 0.0092, 0.0673], ["S", 0.4956, 0.6774, 0.0043], ["S", 0.4949, 0.6769, 0.1305], ["Mo", 0.6613, 0.1762, 0.0675], ["S", 0.3274, 0.8416, 0.0044], ["S", 0.3281, 0.8434, 0.1304], ["Mo", 0.8277, 0.5095, 0.0676], ["S", 0.4946, 0.1758, 0.0038], ["S", 0.4942, 0.1769, 0.13], ["Mo", 0.9936, 0.8425, 0.0673], ["S", 0.6622, 0.5105, 0.004], ["S", 0.6608, 0.5096, 0.1302], ["Mo", 0.9936, 0.3425, 0.0681], ["S", 0.6609, 0.0087, 0.0046], ["S", 0.6614, 0.0096, 0.1304], ["Hf", 0.9392, 0.4472, 0.5597], ["Hf", 0.5406, 0.9779, 0.5335], ["O", 0.3199, 0.8268, 0.5496], ["Ta", 0.2116, 0.3419, 0.6276], ["O", 0.1221, 0.8757, 0.4878], ["Ta", 0.2185, 0.7779, 0.4762], ["O", 0.8961, 0.3564, 0.6951], ["O", 0.3205, 0.7373, 0.7221], ["O", 0.9624, 0.3391, 0.4945], ["Ta", 0.5272, 0.079, 0.6604], ["O", 0.2769, 0.2706, 0.8746], ["O", 0.3102, 0.5575, 0.9004], ["O", 0.0701, 0.0092, 0.6895], ["O", 0.4003, 0.4418, 0.799], ["O", 0.0984, 0.5554, 0.6217], ["O", 0.3277, 0.6411, 0.4877], ["O", 0.9349, 0.981, 0.4991], ["O", 0.6003, 0.2848, 0.6644], ["Ta", 0.0131, 0.549, 0.3683], ["O", 0.6011, 0.5054, 0.2774], ["O", 0.5748, 0.7747, 0.688], ["O", 0.7813, 0.7388, 0.6119], ["O", 0.0324, 0.1836, 0.5976], ["O", 0.7049, 0.1465, 0.4956], ["O", 0.4886, 0.032, 0.2603], ["O", 0.2504, 0.1288, 0.5394], ["O", 0.5479, 0.7493, 0.7839], ["O", 0.8034, 0.5887, 0.7084], ["O", 0.6952, 0.1776, 0.8897], ["O", 0.5014, 0.6636, 0.3973], ["O", 0.3311, 0.4138, 0.3609], ["O", 0.7274, 0.9753, 0.5567], ["Hf", 0.4174, 0.604, 0.7316], ["O", 0.0609, 0.7768, 0.6886], ["O", 0.5205, 0.1388, 0.5777], ["O", 0.3819, 0.5707, 0.2773], ["O", 0.6783, 0.0691, 0.6955], ["O", 0.5621, 0.4432, 0.5749], ["O", 0.305, 0.7832, 0.4048], ["O", 0.3329, 0.9941, 0.6557], ["O", 0.6813, 0.664, 0.492], ["O", 0.1544, 0.6208, 0.3147], ["O", 0.1561, 0.495, 0.3991], ["Hf", 0.1723, 0.4297, 0.473], ["O", 0.6849, 0.2814, 0.2808], ["O", 0.2643, 0.2649, 0.2469], ["O", 0.2125, 0.4314, 0.5587], ["O", 0.3347, 0.2755, 0.6233], ["O", 0.1895, 0.8635, 0.7861], ["O", 0.8666, 0.3678, 0.393], ["Hf", 0.8993, 0.8257, 0.6851], ["Ta", 0.6273, 0.4296, 0.711], ["O", 0.27, 0.1538, 0.7666], ["O", 0.3254, 0.541, 0.6495], ["O", 0.3474, 0.7619, 0.8426], ["Hf", 0.2888, 0.6403, 0.5781], ["Hf", 0.4134, 0.3156, 0.4121], ["O", 0.487, 0.8541, 0.337], ["O", 0.5807, 0.3519, 0.7809], ["O", 0.2276, 0.5124, 0.7821], ["O", 0.6383, 0.9998, 0.8045], ["O", 0.6359, 0.4083, 0.4001], ["Ta", 0.5132, 0.6579, 0.471], ["O", 0.5102, 0.4961, 0.6999], ["Ta", 0.3984, 0.4118, 0.2905], ["O", 0.0488, 0.3187, 0.8452], ["Ta", 0.3906, 0.2608, 0.8181], ["O", 0.5918, 0.1303, 0.3943], ["O", 0.5772, 0.8732, 0.4631], ["Ta", 0.1247, 0.0529, 0.4818], ["Ta", 0.2437, 0.4176, 0.8483], ["Hf", 0.897, 0.1754, 0.6631], ["O", 0.4995, 0.2718, 0.485], ["Hf", 0.2164, 0.9788, 0.7181], ["Hf", 0.7441, 0.5875, 0.5526], ["O", 0.1115, 0.6003, 0.5193], ["O", 0.4994, 0.6989, 0.5601], ["O", 0.4052, 0.9685, 0.4696], ["O", 0.4527, 0.285, 0.3311], ["O", 0.8171, 0.8421, 0.755], ["O", 0.7874, 0.2955, 0.7963], ["O", 0.7957, 0.4595, 0.5086], ["O", 0.8863, 0.1287, 0.7502], ["Ta", 0.6052, 0.1481, 0.8033], ["Hf", 0.9044, 0.1438, 0.527], ["O", 0.1044, 0.2245, 0.4791], ["Ta", 0.674, 0.4154, 0.3216], ["O", 0.5252, 0.9292, 0.6167], ["O", 0.103, 0.3055, 0.6925], ["O", 0.0311, 0.5609, 0.7632], ["Hf", 0.7164, 0.2999, 0.4473], ["Hf", 0.9763, 0.5662, 0.6794], ["O", 0.0478, 0.6689, 0.4248], ["O", 0.8506, 0.2527, 0.5932], ["Hf", 0.6517, 0.8243, 0.6117], ["O", 0.8178, 0.9604, 0.6643], ["Ta", 0.4419, 0.2504, 0.5584], ["O", 0.8604, 0.5422, 0.6085], ["O", 0.4661, 0.1538, 0.8506], ["O", 0.3864, 0.4483, 0.4666], ["Hf", 0.3323, 0.6356, 0.3467], ["O", 0.8649, 0.556, 0.3259], ["Ta", 0.5028, 0.9379, 0.4053], ["Ta", 0.6977, 0.9161, 0.7449], ["O", 0.2414, 0.1284, 0.4192], ["Hf", 0.9751, 0.3328, 0.7686], ["Ta", 0.216, 0.7109, 0.782], ["O", 0.479, 0.0828, 0.7415], ["H", 0.404, 0.0342, 0.2684], ["H", 0.2166, 0.2687, 0.2148], ["H", 0.6104, 0.1801, 0.2736], ["H", 0.487, 0.9604, 0.285], ["H", 0.3275, 0.6514, 0.887], ["H", 0.7889, 0.1909, 0.8901], ["H", 0.4393, 0.7766, 0.8288], ["H", 0.6439, 0.1122, 0.9187]]}, "structure_after_r2scan": {"lattice_angstrom": [[11.0, 0.0, 0.0], [-5.5, 9.526, 0.0], [0.0, 0.0, 24.636]], "sites_fractional": [["Mo", 0.1739, 0.7311, 0.0737], ["S", 0.8412, 0.3975, 0.0103], ["S", 0.841, 0.3981, 0.1373], ["Mo", 0.3413, 0.0644, 0.0734], ["S", 0.0076, 0.7307, 0.0099], ["S", 0.0072, 0.7312, 0.1369], ["Mo", 0.1751, 0.2313, 0.0733], ["S", 0.841, 0.8978, 0.0098], ["S", 0.841, 0.8974, 0.1367], ["Mo", 0.3411, 0.5652, 0.0731], ["S", 0.0084, 0.2318, 0.0101], ["S", 0.0085, 0.2309, 0.137], ["Mo", 0.5072, 0.8972, 0.0738], ["S", 0.173, 0.5646, 0.0105], ["S", 0.1748, 0.5648, 0.1372], ["Mo", 0.5084, 0.398, 0.0732], ["S", 0.1749, 0.0645, 0.0098], ["S", 0.174, 0.0635, 0.1364], ["Mo", 0.6741, 0.7311, 0.0732], ["S", 0.3417, 0.3981, 0.01], ["S", 0.3426, 0.4, 0.136], ["Mo", 0.8417, 0.0643, 0.0734], ["S", 0.5074, 0.7315, 0.0098], ["S", 0.5076, 0.7309, 0.137], ["Mo", 0.6745, 0.2314, 0.0738], ["S", 0.3408, 0.8974, 0.0101], ["S", 0.3404, 0.8974, 0.1369], ["Mo", 0.8411, 0.5644, 0.0735], ["S", 0.5081, 0.2309, 0.01], ["S", 0.5077, 0.2314, 0.1371], ["Mo", 0.0075, 0.8975, 0.0731], ["S", 0.6747, 0.5646, 0.0098], ["S", 0.6746, 0.5648, 0.1367], ["Mo", 0.0078, 0.3979, 0.0739], ["S", 0.6738, 0.0639, 0.0108], ["S", 0.6749, 0.0642, 0.1369], ["Hf", 0.9407, 0.4396, 0.5568], ["Hf", 0.5343, 0.9573, 0.5311], ["O", 0.311, 0.8162, 0.5439], ["Ta", 0.2029, 0.3339, 0.626], ["O", 0.1239, 0.8671, 0.4785], ["Ta", 0.217, 0.7648, 0.4694], ["O", 0.8838, 0.3378, 0.6915], ["O", 0.3207, 0.7289, 0.7236], ["O", 0.9505, 0.3261, 0.4878], ["Ta", 0.5118, 0.0519, 0.6569], ["O", 0.2688, 0.2522, 0.8739], ["O", 0.2919, 0.533, 0.9024], ["O", 0.0627, 0.9915, 0.688], ["O", 0.3931, 0.4232, 0.7988], ["O", 0.0971, 0.5528, 0.6198], ["O", 0.3248, 0.6308, 0.485], ["O", 0.9295, 0.9678, 0.4994], ["O", 0.5763, 0.2585, 0.6595], ["Ta", 0.0151, 0.5331, 0.3616], ["O", 0.6023, 0.4776, 0.2765], ["O", 0.5691, 0.7584, 0.6876], ["O", 0.771, 0.7195, 0.6097], ["O", 0.0262, 0.169, 0.597], ["O", 0.7042, 0.1251, 0.4939], ["O", 0.5009, 0.0078, 0.254], ["O", 0.241, 0.1006, 0.5427], ["O", 0.5462, 0.7317, 0.7833], ["O", 0.7927, 0.5671, 0.7055], ["O", 0.6977, 0.1685, 0.8855], ["O", 0.5028, 0.6514, 0.3959], ["O", 0.3386, 0.4035, 0.3595], ["O", 0.723, 0.9685, 0.562], ["Hf", 0.4145, 0.5905, 0.732], ["O", 0.0527, 0.7584, 0.6887], ["O", 0.5196, 0.1155, 0.5755], ["O", 0.3864, 0.5511, 0.2744], ["O", 0.6681, 0.046, 0.6889], ["O", 0.5553, 0.4235, 0.576], ["O", 0.3073, 0.7686, 0.3995], ["O", 0.3188, 0.9778, 0.6517], ["O", 0.6754, 0.6417, 0.4896], ["O", 0.1587, 0.6028, 0.3094], ["O", 0.1591, 0.4808, 0.3958], ["Hf", 0.1686, 0.4205, 0.4709], ["O", 0.6845, 0.257, 0.2796], ["O", 0.2639, 0.2422, 0.2477], ["O", 0.1957, 0.4231, 0.5579], ["O", 0.3233, 0.2647, 0.622], ["O", 0.1814, 0.8446, 0.7849], ["O", 0.8743, 0.3474, 0.3843], ["Hf", 0.8925, 0.8078, 0.683], ["Ta", 0.6158, 0.4072, 0.7069], ["O", 0.2628, 0.1347, 0.7656], ["O", 0.3215, 0.5322, 0.6477], ["O", 0.3372, 0.7461, 0.8449], ["Hf", 0.2869, 0.6367, 0.5762], ["Hf", 0.415, 0.3025, 0.4136], ["O", 0.4912, 0.8357, 0.3334], ["O", 0.57, 0.3276, 0.7765], ["O", 0.2284, 0.503, 0.783], ["O", 0.6305, 0.9839, 0.8005], ["O", 0.6401, 0.3801, 0.4023], ["Ta", 0.5101, 0.6419, 0.4698], ["O", 0.5006, 0.4771, 0.6993], ["Ta", 0.4015, 0.3927, 0.2893], ["O", 0.0413, 0.2985, 0.8406], ["Ta", 0.3826, 0.2422, 0.8172], ["O", 0.6088, 0.1118, 0.3926], ["O", 0.5814, 0.8574, 0.4625], ["Ta", 0.1206, 0.0418, 0.4829], ["Ta", 0.2353, 0.3989, 0.8479], ["Hf", 0.8871, 0.1572, 0.6593], ["O", 0.4807, 0.2546, 0.4888], ["Hf", 0.2076, 0.9598, 0.7168], ["Hf", 0.7343, 0.5655, 0.5514], ["O", 0.108, 0.5884, 0.5143], ["O", 0.4968, 0.6857, 0.5561], ["O", 0.4088, 0.9526, 0.4641], ["O", 0.4547, 0.2672, 0.3334], ["O", 0.8129, 0.8247, 0.7534], ["O", 0.7814, 0.2795, 0.7917], ["O", 0.7901, 0.4412, 0.5067], ["O", 0.8762, 0.1104, 0.7463], ["Ta", 0.5989, 0.1333, 0.8002], ["Hf", 0.8971, 0.1311, 0.5251], ["O", 0.1005, 0.2148, 0.4825], ["Ta", 0.673, 0.3873, 0.3223], ["O", 0.4952, 0.8888, 0.6146], ["O", 0.0927, 0.2948, 0.6912], ["O", 0.0278, 0.5415, 0.76], ["Hf", 0.741, 0.2866, 0.4447], ["Hf", 0.9678, 0.5486, 0.6779], ["O", 0.0469, 0.6497, 0.419], ["O", 0.8536, 0.2463, 0.5893], ["Hf", 0.6424, 0.8059, 0.6115], ["O", 0.8111, 0.9409, 0.6634], ["Ta", 0.4337, 0.2278, 0.5617], ["O", 0.8549, 0.5255, 0.6061], ["O", 0.4602, 0.1353, 0.8481], ["O", 0.3787, 0.4352, 0.4654], ["Hf", 0.3361, 0.618, 0.3432], ["O", 0.8624, 0.538, 0.3232], ["Ta", 0.5101, 0.9197, 0.4024], ["Ta", 0.6954, 0.9007, 0.7429], ["O", 0.2374, 0.1245, 0.4209], ["Hf", 0.9695, 0.3163, 0.7647], ["Ta", 0.2109, 0.6941, 0.7823], ["O", 0.472, 0.0612, 0.7378], ["H", 0.4104, 0.0017, 0.2566], ["H", 0.1904, 0.2367, 0.2249], ["H", 0.6138, 0.1555, 0.2702], ["H", 0.4979, 0.9389, 0.2806], ["H", 0.3128, 0.6285, 0.8901], ["H", 0.7936, 0.1873, 0.8844], ["H", 0.4307, 0.7652, 0.8326], ["H", 0.6523, 0.1062, 0.9159]]}, "definitions": "The barrier for holes is the channel's valence edge less the insulator's, and that for electrons is the insulator's conduction edge less the channel's. By our own rule, the glass's valence edge passes over one filled level for every 20 anions, which in oxides usually puts it 0.2 to 0.7 eV under the highest, and with nitrogen can put it further. Its conduction edge passes over up to as many empty levels that are spread over fewer than ten atoms.", "run_times": ["r²SCAN and HSE06 on the channel in our DFT code, 2 runs (3 to 12 atoms): 8 to 30 s each on 16 vCPUs (AMD EPYC, Intel Xeon).", "melt, quench and vibrations of the glass with PET-MAD, 6 runs (104 atoms): 1,534 to 1,599 s each on 4 vCPUs (AMD EPYC).", "r²SCAN relaxation of the glass in our DFT code, 6 runs (104 atoms): 231 to 659 s each on 16 vCPUs (AMD EPYC, Intel Xeon).", "levels of the glass in our DFT code, once with HSE06 and twice with dielectric-dependent PBE0, 6 runs (104 atoms): 315 to 992 s each on 16 vCPUs (AMD EPYC, Intel Xeon).", "melt and quench of the film with PET-MAD, 16 runs (116 atoms): 1,601 to 2,113 s each on 4 vCPUs (AMD EPYC).", "relaxation of the sheet on the film with PET-MAD and D3, 16 runs (152 atoms): 332 to 629 s each on 4 vCPUs (AMD EPYC).", "r²SCAN+rVV10 relaxation of the stack in our DFT code, 16 runs (152 atoms): 73 to 117 s each on 16 vCPUs (AMD EPYC)."]}